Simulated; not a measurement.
{"formula": "Ba2NCl", "space_group": "R-3m", "property": "infrared spectrum", "method": {"name": "r²SCAN+rVV10, from the harmonic vibrations at Γ and the Born charges, with the response to a field in r²SCAN", "program": "dft", "known_error": "In our tests of r²SCAN on 200 measured infrared and Raman lines of 41 crystals, half of the frequencies were within 1.6% and nine in ten within 7%, soft ones worst, but no intensity was compared with a measurement."}, "notes": ["By symmetry, the optical modes are A1g + Eg, seen in Raman spectra alone; and 2A2u + 2Eu, seen in infrared spectra alone.", "Only a few kinds of bond are examined in naming a mode's motion, so it may also stretch others.", "The lines are at their harmonic, transverse frequencies. Stability away from Γ wasn't calculated. Intensities are areas, averaged over directions and for a mole of the formula as it's written. A relative one has the largest as 100, and is null where symmetry forbids the line. Brackets give the direction of the field that is absorbed. Only the main shares of the kinetic energy are given.", "The remaining notes are on the crystal's structure and ground state.", "The gap in r²SCAN+rVV10 is typically 20 to 30% too narrow, by our tests."], "structure": {"cell": {"a": 4.075, "c": 22.747}, "sites": [["Ba", "6c", 0, 0, 0.2686], ["N", "3a", 0, 0, 0], ["Cl", "3b", 0, 0, 0.5]], "relaxed_in": "r²SCAN+rVV10", "starting_structure": "a calculated one from the Materials Project"}, "values": {"infrared_active_lines": 4, "strongest_line_cm-1": 155, "its_intensity_km_per_mol": 1507, "total_intensity_km_per_mol": 3016, "highest_polar_longitudinal_frequency_cm-1": 421, "lines": [{"frequency_cm-1": 68, "symmetry": "Eg", "relative_intensity": null, "raman_active": true, "kinetic_energy": "Ba 100%"}, {"frequency_cm-1": 89, "symmetry": "Eu (⊥ c)", "relative_intensity": 64, "raman_active": false, "kinetic_energy": "Cl 72%"}, {"frequency_cm-1": 150, "symmetry": "A1g", "relative_intensity": null, "raman_active": true, "kinetic_energy": "Ba 100%"}, {"frequency_cm-1": 153, "symmetry": "A2u (∥ c)", "relative_intensity": 15, "raman_active": false, "kinetic_energy": "Cl 86%"}, {"frequency_cm-1": 155, "symmetry": "Eu (⊥ c)", "relative_intensity": 100, "raman_active": false, "kinetic_energy": "N 82%, Cl 17%", "motion": "stretches Ba–N"}, {"frequency_cm-1": 369, "symmetry": "A2u (∥ c)", "relative_intensity": 21, "raman_active": false, "kinetic_energy": "N 95%", "motion": "stretches Ba–N"}]}, "ground_state": {"method": "r²SCAN+rVV10", "program": "dft", "energy_above_hull_meV_per_atom": 0, "magnetic_order": "none"}, "notes_on_the_results": {"notes": ["The Born charges, as means over directions and each element's atoms, are 2.50 for Ba, −3.39 for N and −1.61 for Cl. A line's dipole needn't follow from the mean Born charges, since their principal values run from −3.94 to −2.28 for N and from −2.11 to −1.36 for Cl."]}, "run_times": {"this_property": ["r²SCAN+rVV10 finite-difference Γ-point phonons with their ground state, 2 runs (4 atoms): 15 s (256 k-points) and 23 s (864 k-points) on 16 vCPUs (AMD EPYC).", "r²SCAN DFPT permittivity and Born charges with their ground state (4 atoms, 256 k-points, further k-points of its own for the field's response): 24 s on 4 vCPUs (AMD EPYC).", "Together these used 12 vCPU-minutes."]}}